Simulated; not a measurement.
{"case": "Se in place of N at the interface of In₀.₂₅Ga₀.₇₅N on GaN(0001)", "method": "The results below are calculated by density functional theory, and not measured. Each follows the name of its functional. The learned potential PET-MAD relaxed 95 starting structures. From its lowest and displacements of the best, r²SCAN in our DFT code (PAW, 500 eV, Gaussian smearing of 0.1 eV) relaxed 21 to 0.02 eV/Å on a shifted 4×4 k-mesh, and gave the listed sites' values on 10×10. The cell keeps the clean superlattice's size. HSE06, also in our DFT code, ran on the whole cell at r²SCAN's structures. Its value is its difference from r²SCAN on 4×4, added to r²SCAN's. Taking that on 3×3 instead moves the energies and shifts that are given by up to 0.01 eV. Band edges are the bulk crystal's in the same functional, placed in the cell by the potential at its atoms. For the lower density, only each region's lowest site, and any undistorted rival of a distorted one, were relaxed again by r²SCAN in a wider cell, with spin where they had it and values on 5×5. The meshes leave a change of under about 0.03 eV between the densities unresolved. A site has spin only where a moment is given. Nothing has spin–orbit coupling.", "check_against_measurements": "Eight partition energies, of B, P and As between Si or Ge and SiGe and of Be and Zn at junctions on GaAs and InP, were compared with values worked out from measured concentrations, after scaling to the measured alloy where that differed. r²SCAN had the preferred side right in all eight and missed them by 0.05 eV (root mean square), and HSE06 by 0.07 eV, against 0.12 eV for guessing no preference. Arsenic was tested only against Ge, and the values on Si are means over two ordered alloys, of which that with 25% Ge gave P no preference. No measurement tested the segregation energies to the interface itself, the shifts, the offsets, any interstitial, any other dopant or host, or any other sort of junction.", "numerical_checks": "In 13 cases at such junctions, r²SCAN single points in VASP came within 0.02 eV of our DFT code's for one segregation energy each and any shift, and a finer k-mesh moved those by up to 0.02 eV. A longer search found no lower site for that energy. In eight more, with Li, Na, Cu, Br, Tl, Pb, Sc and Cd, r²SCAN in VASP came within 0.03 eV.", "limits": "This is one ordered interface at 0 K, with one dopant atom in each cell. It has no steps, dislocations, vacancies, clusters or second phases, which can dominate a real sample, and nothing tests whether so much of the dopant would dissolve.", "interface": "Calculated figures here are r²SCAN's, unless another method is named. The cell is a coherent (0001) superlattice of 23 Å of GaN and 24 Å of In₀.₂₅Ga₀.₇₅N, in the wurtzite structure, at r²SCAN's lattice constant of GaN (a = 3.183 Å). The In₀.₂₅Ga₀.₇₅N is compressed by 2.8% in the plane. The In₀.₂₅Ga₀.₇₅N is an ordered stand-in for the random alloy, in which every N has one In and three Ga neighbours. The two interfaces have opposite polarisation charges, and the doped one, in the cell's middle, has the In₀.₂₅Ga₀.₇₅N on the Ga-polar face. In the clean cell no carriers screen those charges, so an electron's energy changes by +0.24 eV/nm upwards through the GaN and by −0.24 through the In₀.₂₅Ga₀.₇₅N. These fields depend on the layers' thicknesses, and a dopant's carriers can screen them. The atoms and the period were relaxed in r²SCAN from the ideal lattice's sites. No intermixed or stepped interface was tried, and there are no dislocations.", "definitions": "The segregation energy is that of the cell with Se on the lowest site found at the interface, less that with it on the lowest found in one side's interior, both in place of N. It is negative where the dopant prefers the interface, which reaches from about 4.4 Å under the boundary to 2.7 Å over it. The boundary is the height at which GaN, below, meets In₀.₂₅Ga₀.₇₅N. The energies in sites count from that lowest site at the interface. Every cell is neutral and has one dopant, so in an interior too the dopants form a sheet. Its carriers can pass to the other side, 1 to 2 nm away, so that reference isn't a bulk crystal's at a set Fermi level. The shift is the rise that the dopant gives to the bands of In₀.₂₅Ga₀.₇₅N against those of GaN, from the electrostatic potential at each side's deep atoms, followed along its slope to the boundary. Only one of the cell's two interfaces is doped. An offset is the edge of In₀.₂₅Ga₀.₇₅N less that of GaN. It wasn't tried in place of Ga or In or as an interstitial, where it may lie lower.", "warnings": ["Some of these results are doubtful; see the notes after them."], "dopant_density_in_1e14_per_cm2": 2.85, "segregation_energy_eV": {"from the interior of GaN": {"r2SCAN": -0.5, "HSE06": -0.49}, "from the interior of In₀.₂₅Ga₀.₇₅N": {"r2SCAN": -0.15, "HSE06": -0.13}}, "band_offset_shift_eV": {"r2SCAN": null, "HSE06": null}, "lowest_site_at_the_interface": {"relaxed_in": "r2SCAN", "place": "the first atomic layer of In₀.₂₅Ga₀.₇₅N", "sort": "in place of N", "height_over_the_boundary_A": 0.9, "neighbours": "4 Ga at 2.28 to 2.37 Å", "replaces_atom": 75}, "partition_energy_eV": {"inside In₀.₂₅Ga₀.₇₅N less inside GaN": {"r2SCAN": -0.35, "HSE06": -0.36}}, "band_offsets_eV": {"r2SCAN": {"clean": {"valence": 0.21, "conduction": -0.57}}, "HSE06": {"clean": {"valence": 0.21, "conduction": -0.6}}}, "at_a_lower_density_in_r2SCAN": {"dopant_density_in_1e14_per_cm2": 0.95, "segregation_energy_eV": {"from the interior of GaN": -0.78, "from the interior of In₀.₂₅Ga₀.₇₅N": -0.18}, "band_offset_shift_eV": null, "neighbours_at_the_interface": "4 Ga at 2.35 to 2.36 Å"}, "sites": [{"relaxed_in": "r2SCAN", "place": "the interior of GaN", "sort": "in place of N", "height_over_the_boundary_A": -12.0, "neighbours": "4 Ga at 2.29 to 2.35 Å", "replaces_atom": 33, "counts_as_the_interface": false, "energy_eV": {"r2SCAN": 0.5, "HSE06": 0.49}}, {"relaxed_in": "r2SCAN", "place": "the sixth atomic layer of GaN", "sort": "in place of N", "height_over_the_boundary_A": -6.9, "neighbours": "4 Ga at 2.29 to 2.34 Å", "replaces_atom": 51, "counts_as_the_interface": false, "energy_eV": {"r2SCAN": 0.46}}, {"relaxed_in": "r2SCAN", "place": "the fourth atomic layer of GaN", "sort": "in place of N", "height_over_the_boundary_A": -4.3, "neighbours": "4 Ga at 2.28 to 2.35 Å", "replaces_atom": 57, "counts_as_the_interface": true, "energy_eV": {"r2SCAN": 0.42}, "band_offset_shift_eV": {"r2SCAN": null}}, {"relaxed_in": "r2SCAN", "place": "the second atomic layer of GaN", "sort": "in place of N", "height_over_the_boundary_A": -1.7, "neighbours": "4 Ga at 2.27 to 2.35 Å", "replaces_atom": 67, "counts_as_the_interface": true, "energy_eV": {"r2SCAN": 0.3}, "band_offset_shift_eV": {"r2SCAN": null}}, {"relaxed_in": "r2SCAN", "place": "the second atomic layer of GaN", "sort": "in place of N", "height_over_the_boundary_A": -1.7, "neighbours": "4 Ga at 2.28 to 2.34 Å", "replaces_atom": 65, "counts_as_the_interface": true, "energy_eV": {"r2SCAN": 0.36}, "band_offset_shift_eV": {"r2SCAN": null}}, {"relaxed_in": "r2SCAN", "place": "the first atomic layer of In₀.₂₅Ga₀.₇₅N", "sort": "in place of N", "height_over_the_boundary_A": 0.9, "neighbours": "4 Ga at 2.28 to 2.37 Å", "replaces_atom": 75, "counts_as_the_interface": true, "energy_eV": {"r2SCAN": 0.0, "HSE06": 0.0}, "band_offset_shift_eV": {"r2SCAN": null, "HSE06": null}}, {"relaxed_in": "r2SCAN", "place": "the interior of In₀.₂₅Ga₀.₇₅N", "sort": "in place of N", "height_over_the_boundary_A": 11.7, "neighbours": "3 Ga at 2.27 to 2.28 Å and 1 In at 2.53 Å", "replaces_atom": 107, "counts_as_the_interface": false, "energy_eV": {"r2SCAN": 0.15, "HSE06": 0.13}}], "change_in_an_electrons_potential_energy": {"about": "In r²SCAN, with the dopant on that lowest site: the median over the other atoms in slices of 4 Å, against the deep atoms of GaN.", "height_over_the_boundary_A": [-22, -18, -14, -10, -6, -2, 2, 6, 10, 14, 18, 22], "eV": [0.44, 0.31, 0.14, -0.07, -0.35, -0.7, -0.77, -0.17, 0.13, 0.4, 0.48, 0.5]}, "why_null": ["For r²SCAN's shift, HSE06's shift, the lower density's shift and a shift in sites: the doped cell has a partly filled band or bent bands, so that the shift depends on where it's read."], "structures": {"about": "Cartesian positions in Å, both relaxed in r²SCAN. The doped one has the lowest site at the interface, and began from PET-MAD's relaxed structure. Atoms count from 1.", "cell": [[6.3656, 0.0, 0.0], [-3.1828, 5.5127, 0.0], [0.0, 0.0, 47.6252]], "boundary_z": 23.07, "clean": ["N 0.000 1.827 0.677", "N -1.602 4.600 0.676", "N 3.183 1.838 0.812", "N 1.601 4.600 0.677", "Ga 1.579 0.912 1.369", "Ga 4.786 0.912 1.369", "Ga 0.000 3.675 1.312", "Ga 3.182 3.690 1.369", "N 1.584 0.915 3.312", "N 4.781 0.915 3.312", "N 0.000 3.676 3.276", "N 3.182 3.684 3.312", "Ga 0.000 1.843 3.950", "Ga -1.588 4.592 3.950", "Ga 3.183 1.838 3.939", "Ga 1.587 4.592 3.950", "N 0.000 1.841 5.897", "N -1.589 4.593 5.897", "N 3.182 1.838 5.890", "N 1.588 4.593 5.897", "Ga 1.592 0.920 6.538", "Ga 4.773 0.920 6.538", "Ga -0.001 3.676 6.546", "Ga 3.182 3.675 6.538", "N 1.591 0.919 8.487", "N 4.774 0.919 8.487", "N -0.001 3.676 8.492", "N 3.182 3.676 8.487", "Ga 0.000 1.838 9.133", "Ga -1.593 4.595 9.133", "Ga 3.182 1.838 9.132", "Ga 1.591 4.595 9.133", "N -0.001 1.838 11.081", "N -1.592 4.595 11.081", "N 3.182 1.838 11.080", "N 1.591 4.595 11.081", "Ga 1.591 0.919 11.726", "Ga 4.773 0.919 11.726", "Ga -0.001 3.676 11.726", "Ga 3.182 3.675 11.726", "N 1.591 0.919 13.674", "N 4.773 0.919 13.674", "N -0.001 3.676 13.675", "N 3.182 3.675 13.674", "Ga -0.001 1.837 14.319", "Ga -1.593 4.595 14.319", "Ga 3.182 1.838 14.320", "Ga 1.591 4.595 14.319", "N -0.002 1.837 16.267", "N -1.594 4.595 16.267", "N 3.181 1.838 16.268", "N 1.591 4.595 16.267", "Ga 1.590 0.919 16.914", "Ga 4.772 0.919 16.914", "Ga -0.002 3.676 16.907", "Ga 3.181 3.675 16.914", "N 1.590 0.919 18.863", "N 4.772 0.919 18.864", "N -0.002 3.675 18.853", "N 3.181 3.675 18.863", "Ga -0.002 1.843 19.503", "Ga -1.589 4.592 19.503", "Ga 3.181 1.838 19.513", "Ga 1.585 4.592 19.504", "N -0.002 1.847 21.450", "N -1.586 4.589 21.450", "N 3.181 1.838 21.468", "N 1.581 4.589 21.450", "Ga 1.579 0.913 22.090", "Ga 4.782 0.913 22.090", "Ga -0.002 3.675 22.125", "Ga 3.181 3.687 22.090", "N 1.507 0.871 24.020", "N 4.854 0.871 24.020", "N -0.002 3.675 24.101", "N 3.180 3.769 24.020", "Ga -0.002 1.816 24.722", "Ga -1.612 4.604 24.722", "In 3.181 1.837 24.815", "Ga 1.608 4.604 24.722", "N -0.002 1.739 26.676", "N -1.678 4.642 26.676", "N 3.181 1.837 26.949", "N 1.674 4.642 26.676", "Ga 1.552 0.896 27.436", "Ga 4.810 0.896 27.436", "In -0.002 3.674 27.480", "Ga 3.181 3.719 27.436", "N 1.494 0.863 29.384", "N 4.869 0.863 29.384", "N -0.001 3.674 29.625", "N 3.182 3.785 29.384", "Ga -0.001 1.798 30.142", "Ga -1.627 4.613 30.142", "In 3.182 1.837 30.155", "Ga 1.625 4.613 30.143", "N -0.001 1.730 32.087", "N -1.685 4.647 32.087", "N 3.182 1.837 32.310", "N 1.684 4.647 32.087", "Ga 1.559 0.900 32.838", "Ga 4.805 0.900 32.838", "In -0.001 3.675 32.864", "Ga 3.182 3.711 32.838", "N 1.499 0.866 34.784", "N 4.866 0.866 34.784", "N 0.000 3.675 35.015", "N 3.182 3.782 34.784", "Ga 0.000 1.800 35.537", "Ga -1.625 4.613 35.536", "In 3.183 1.838 35.562", "Ga 1.624 4.613 35.536", "N 0.000 1.731 37.482", "N -1.685 4.648 37.482", "N 3.183 1.838 37.712", "N 1.684 4.648 37.482", "Ga 1.559 0.901 38.235", "Ga 4.806 0.901 38.235", "In 0.000 3.676 38.259", "Ga 3.182 3.713 38.235", "N 1.500 0.867 40.180", "N 4.865 0.867 40.180", "N 0.000 3.676 40.410", "N 3.183 3.781 40.180", "Ga 0.000 1.800 40.930", "Ga -1.625 4.614 40.930", "In 3.183 1.839 40.966", "Ga 1.625 4.614 40.930", "N 0.000 1.730 42.874", "N -1.685 4.649 42.874", "N 3.183 1.838 43.121", "N 1.685 4.649 42.874", "Ga 1.553 0.898 43.634", "Ga 4.812 0.898 43.634", "In 0.000 3.676 43.645", "Ga 3.183 3.720 43.634", "N 1.487 0.859 45.581", "N 4.878 0.859 45.581", "N 0.000 3.676 45.788", "N 3.183 3.797 45.581", "Ga 0.000 1.813 46.339", "Ga -1.613 4.607 46.339", "In 3.183 1.838 46.310", "Ga 1.613 4.607 46.339"], "doped": ["N 0.012 1.844 0.719", "N -1.589 4.617 0.720", "N 3.195 1.855 0.853", "N 1.613 4.617 0.719", "Ga 1.592 0.930 1.395", "Ga 4.798 0.930 1.395", "Ga 0.012 3.693 1.338", "Ga 3.195 3.707 1.395", "N 1.596 0.933 3.338", "N 4.793 0.933 3.338", "N 0.012 3.693 3.302", "N 3.195 3.701 3.338", "Ga 0.012 1.860 3.958", "Ga -1.575 4.609 3.958", "Ga 3.195 1.855 3.946", "Ga 1.599 4.609 3.958", "N 0.012 1.858 5.906", "N -1.577 4.610 5.906", "N 3.195 1.855 5.899", "N 1.601 4.610 5.906", "Ga 1.604 0.937 6.526", "Ga 4.785 0.937 6.526", "Ga 0.012 3.693 6.535", "Ga 3.195 3.692 6.526", "N 1.603 0.937 8.478", "N 4.786 0.937 8.478", "N 0.012 3.693 8.483", "N 3.195 3.693 8.478", "Ga 0.012 1.855 9.101", "Ga -1.580 4.612 9.101", "Ga 3.195 1.856 9.101", "Ga 1.604 4.612 9.101", "N 0.012 1.856 11.053", "N -1.579 4.612 11.053", "N 3.195 1.856 11.055", "N 1.603 4.612 11.053", "Ga 1.602 0.936 11.674", "Ga 4.787 0.936 11.674", "Ga 0.012 3.693 11.674", "Ga 3.195 3.694 11.674", "N 1.602 0.936 13.629", "N 4.788 0.936 13.629", "N 0.012 3.693 13.629", "N 3.195 3.695 13.629", "Ga 0.012 1.857 14.249", "Ga -1.578 4.611 14.249", "Ga 3.195 1.856 14.237", "Ga 1.602 4.611 14.249", "N 0.012 1.858 16.209", "N -1.577 4.611 16.209", "N 3.195 1.856 16.189", "N 1.602 4.611 16.209", "Ga 1.611 0.941 16.812", "Ga 4.779 0.941 16.812", "Ga 0.012 3.693 16.832", "Ga 3.195 3.685 16.812", "N 1.618 0.946 18.769", "N 4.771 0.946 18.769", "N 0.012 3.694 18.814", "N 3.195 3.676 18.769", "Ga 0.012 1.821 19.368", "Ga -1.609 4.630 19.368", "Ga 3.195 1.856 19.451", "Ga 1.634 4.630 19.368", "N 0.012 1.813 21.329", "N -1.616 4.634 21.330", "N 3.195 1.856 21.444", "N 1.641 4.634 21.329", "Ga 1.590 0.929 22.059", "Ga 4.800 0.929 22.059", "Ga 0.013 3.693 21.619", "Ga 3.195 3.709 22.059", "N 1.528 0.893 24.024", "N 4.862 0.893 24.024", "Se 0.013 3.693 23.989", "N 3.195 3.781 24.024", "Ga 0.013 1.608 24.910", "Ga -1.793 4.736 24.909", "In 3.195 1.856 24.878", "Ga 1.819 4.736 24.910", "N 0.012 1.734 26.804", "N -1.686 4.674 26.804", "N 3.194 1.856 27.015", "N 1.709 4.674 26.805", "Ga 1.582 0.925 27.596", "Ga 4.807 0.925 27.596", "In 0.012 3.694 27.590", "Ga 3.195 3.718 27.596", "N 1.514 0.885 29.506", "N 4.877 0.885 29.506", "N 0.013 3.693 29.720", "N 3.196 3.797 29.506", "Ga 0.013 1.821 30.272", "Ga -1.609 4.630 30.272", "In 3.196 1.856 30.315", "Ga 1.634 4.630 30.272", "N 0.013 1.750 32.194", "N -1.671 4.665 32.194", "N 3.195 1.856 32.435", "N 1.696 4.666 32.194", "Ga 1.569 0.917 32.961", "Ga 4.821 0.917 32.961", "In 0.013 3.694 32.990", "Ga 3.195 3.734 32.961", "N 1.511 0.883 34.886", "N 4.880 0.883 34.886", "N 0.013 3.694 35.119", "N 3.195 3.802 34.886", "Ga 0.013 1.818 35.646", "Ga -1.612 4.632 35.646", "In 3.195 1.856 35.671", "Ga 1.637 4.632 35.646", "N 0.013 1.748 37.575", "N -1.672 4.666 37.575", "N 3.196 1.856 37.804", "N 1.697 4.666 37.575", "Ga 1.572 0.919 38.329", "Ga 4.819 0.919 38.329", "In 0.013 3.693 38.355", "Ga 3.195 3.730 38.329", "N 1.513 0.884 40.261", "N 4.878 0.885 40.261", "N 0.012 3.694 40.493", "N 3.195 3.799 40.261", "Ga 0.012 1.817 41.009", "Ga -1.612 4.632 41.009", "In 3.195 1.856 41.046", "Ga 1.637 4.632 41.009", "N 0.013 1.746 42.944", "N -1.673 4.667 42.944", "N 3.195 1.855 43.193", "N 1.699 4.667 42.944", "Ga 1.566 0.915 43.697", "Ga 4.825 0.915 43.697", "In 0.013 3.693 43.706", "Ga 3.195 3.737 43.697", "N 1.498 0.876 45.638", "N 4.892 0.876 45.638", "N 0.012 3.693 45.844", "N 3.195 3.815 45.638", "Ga 0.012 1.831 46.385", "Ga -1.600 4.624 46.385", "In 3.195 1.856 46.351", "Ga 1.625 4.624 46.385"]}, "notes_on_the_results": {"warnings": ["The clean cell has a built-in field, so its band edges are followed to the boundary, and in r²SCAN its offsets change by 0.05 eV for each Å by which that is placed differently.", "The cell's built-in field acts on any carriers that the dopant frees, so its values depend on the layers' thickness.", "In r²SCAN the segregation energy from GaN changes by −0.28 eV at the lower density, so the main value isn't a lone dopant's."]}, "run_times": ["r²SCAN relaxation in our DFT code, 22 runs (144 atoms): 91 to 488 s each on 16 vCPUs (AMD EPYC).", "search of the dopant's sites with the learned potential PET-MAD (144 atoms): 360 s on 16 vCPUs (AMD EPYC).", "r²SCAN single point in our DFT code, 16 runs (144 atoms): 65 to 634 s each on 16 vCPUs (AMD EPYC).", "r²SCAN single point in our DFT code, 7 runs (144 atoms): 314 to 567 s each on 32 vCPUs (AMD EPYC).", "HSE06 single point in our DFT code, 8 runs (144 atoms): 105 to 259 s each on 32 vCPUs (AMD EPYC).", "r²SCAN relaxation in our DFT code, 4 runs (432 atoms): 257 to 1,013 s each on 32 vCPUs (AMD EPYC).", "r²SCAN single point in our DFT code, 4 runs (432 atoms): 497 to 2,313 s each on 60 vCPUs (Intel Xeon).", "r²SCAN band edges of a bulk crystal in our DFT code, 4 runs (4 to 16 atoms): 6 to 20 s each on 16 vCPUs (AMD EPYC).", "HSE06 band edges of a bulk crystal in our DFT code, 2 runs (4 to 16 atoms): 10 to 43 s each on 16 vCPUs (AMD EPYC)."]}